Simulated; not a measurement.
{"formula": "SrIrPdGa2", "space_group": "P4/nmm", "property": "electric field gradients and quadrupole couplings", "method": {"name": "r²SCAN", "program": "our DFT code", "known_error": "These runs use's own PAW data, which differ from the ground state's."}, "notes": ["The gradients are for atoms at rest. Vzz is the tensor's principal value of largest size. A coupling is the size of eQVzz/h, for the isotope's tabulated quadrupole moment Q (Stone, IAEA, INDC(NDS)-0833, 2021). A site's number counts its element's sites in the structure's order.", "Spin–orbit coupling is left out, which can move the gradients at and beside Ir. In our tests it moved some heavy elements' by next to nothing, and Bi's in Bi₂Se₃ by over half."], "caution": "Some of these results are doubtful; see the notes after them.", "structure": {"origin_choice": 2, "cell": {"a": 4.375, "c": 10.136}, "sites": [["Sr", "2c", 0.25, 0.25, 0.2505], ["Ir", "2c", 0.25, 0.25, 0.6275], ["Pd", "2a", 0.75, 0.25, 0], ["Ga", "2b", 0.75, 0.25, 0.5], ["Ga", "2c", 0.25, 0.25, 0.8726]], "relaxed_in": "r²SCAN", "starting_structure": "a calculated one from the Open Quantum Materials Database"}, "values": {"sites": {"Sr": {"Vzz_1e21_V_per_m2": 2.11, "asymmetry": 0.0, "isotope": "87Sr", "quadrupole_coupling_size_MHz": 15.6, "highest_NQR_line_MHz": 2.6}, "Ir": {"Vzz_1e21_V_per_m2": -10.1, "asymmetry": 0.0, "Vzz_axis": "along c (towards a neighbouring Ga)", "isotope": "191Ir", "quadrupole_coupling_size_MHz": 198, "highest_NQR_line_MHz": 99.2}, "Pd": {"Vzz_1e21_V_per_m2": 7.52, "asymmetry": 0.0, "isotope": "105Pd", "quadrupole_coupling_size_MHz": 120, "highest_NQR_line_MHz": 36.0}, "Ga1": {"Vzz_1e21_V_per_m2": null}, "Ga2": {"Vzz_1e21_V_per_m2": -6.85, "asymmetry": 0.0, "isotope": "69Ga", "quadrupole_coupling_size_MHz": 28.3, "highest_NQR_line_MHz": 14.2}}}, "ground_state": {"method": "r²SCAN", "program": "our DFT code", "energy_above_hull_meV_per_atom": 19, "magnetic_order": "none"}, "notes_on_the_results": {"notes": ["In 10²¹ V/m², Vzz comes out as +0.04 (asymmetry 0.00) at Ga1. That isn't given as a value, since it changes much with the k-points.", "By Löwdin's projections in our DFT code, Ir's d orbitals hold 8.20 electrons, and dxy + dx²−y² − (dxz + dyz)/2 − dz² is +0.04, with z along the axis of Vzz. These counts move charge from anions to cations, so they compare only between sites with like neighbours, and to about 0.03 electron. A positive imbalance makes Vzz more positive, but uneven p orbitals, which aren't counted, often outweigh it.", "The gradient at Pd is what is left of large parts that cancel. In our repeats of gradients over 0.3 × 10²¹ V/m² that passed our other checks, our DFT code's and VASP's sizes differed by over a quarter at 3 of 36 sites of Pd.", "The gradient at Ir is less sure than the known error says.", "At Sr, Pd and Ga2, a coarser mesh of k-points may change the gradient by up to a quarter, or by 0.04 × 10²¹ V/m² where it is small."]}, "run_times": {"this_property": ["Our DFT code, r²SCAN single point with electric field gradients (10 atoms, 2,028 k-points): 1.9 min on 4 vCPUs (Intel Xeon).", "Our DFT code, r²SCAN single point with electric field gradients on a coarser k-mesh as a check (10 atoms, 968 k-points): 38 s on 4 vCPUs (Intel Xeon).", "Our DFT code, r²SCAN single point (10 atoms, 486 k-points): 16 s on 4 vCPUs (AMD EPYC).", "Together these used 11 vCPU-minutes."]}}